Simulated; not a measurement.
{"formula": "Ta4Fe2N", "space_group": "Fd-3m", "property": "magnetocrystalline anisotropy and orbital moments", "method": {"name": "r²SCAN with spin–orbit coupling, by second variation with a local stand-in for r²SCAN's exchange–correlation kernel in the spins' response", "program": "dft", "known_error": "We haven't tested its orbital moments against measurements."}, "notes": ["Orbital moments are means over a site's atoms, within atomic spheres, in second variation, and positive where parallel to the atom's spin.", "The finest k-mesh has 125 points, with 212 empty bands and a smearing of 0.1 eV.", "An element's sites are numbered as they come in the structure.", "The remaining notes are on the crystal's structure and ground state.", "r²SCAN can give a metal moments that are too large, or that the real one lacks, and can choose the wrong order."], "structure": {"origin_choice": 2, "cell": {"a": 11.626}, "sites": [["Ta", "16c", 0, 0, 0], ["Ta", "48f", 0.439, 0.125, 0.125], ["Fe", "32e", 0.2071, 0.2071, 0.2071], ["N", "16d", 0.5, 0.5, 0.5]], "relaxed_in": "r²SCAN", "starting_structure": "a calculated one from the Materials Project"}, "values": {"anisotropy_constant_MJ_per_m3": null, "spin_magnetisation_T": 0.53, "orbital_moments_μB": {"spins along a": {"Ta1": -0.011, "Ta2": -0.025, "Fe": 0.067}}}, "ground_state": {"method": "r²SCAN", "program": "dft", "energy_above_hull_meV_per_atom": 0, "magnetic_order": "ferromagnetic"}, "notes_on_the_results": {"notes": ["Spin–orbit coupling is added to the collinear state by second variation. In r²SCAN the spin moments within atomic spheres are Ta1 −0.22, Ta2 0.05, Fe 2.36 μB.", "The crystal and its order are cubic, so to second order in the coupling no direction is favoured. The fourth-order constant that is left isn't calculated. In a metal it is usually some hundredths of a MJ/m³, but can be much more where an atom has a large orbital moment."]}, "run_times": {"this_property": ["r²SCAN single point with force-theorem magnetic anisotropy (28 atoms, 5×5×5 k-mesh, spin-polarised): 85 s on 16 vCPUs (AMD EPYC)."]}}